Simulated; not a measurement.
{"formula": "SrPtIrO6", "space_group": "P312", "property": "infrared spectrum", "method": {"name": "r²SCAN, from the harmonic vibrations at Γ and the Born charges, with those charges from Berry phases, and with the electronic permittivity in HSE06", "program": "dft", "known_error": "In our tests of r²SCAN on 200 measured infrared and Raman lines of 41 crystals, half of the frequencies were within 1.6% and nine in ten within 7%, soft ones worst, but no intensity was compared with a measurement; none of those tests was on a magnet."}, "notes": ["In our tests HSE06's electronic permittivity was 5% below the measured one in MnO, and 7 to 25% below PBEsol+U's in four oxides.", "By symmetry, the optical modes are 3A1, seen in Raman spectra alone; 5A2, seen in infrared spectra alone; and 8E, seen in both Raman and infrared spectra.", "Only a few kinds of bond are examined in naming a mode's motion, so it may also stretch others.", "The lines are at their harmonic, transverse frequencies. Stability away from Γ wasn't calculated. Intensities are areas, averaged over directions and for a mole of the formula as it's written. A relative one has the largest as 100, and is null where symmetry forbids the line. Brackets give the direction of the field that is absorbed. Only the main shares of the kinetic energy are given.", "The values leave out spin–orbit coupling.", "The remaining notes are on the crystal's structure and ground state.", "The magnetic orders were compared without spin–orbit coupling, which is strong on Ir, and can change which is lowest.", "r²SCAN can choose the wrong magnetic order, or give one to a crystal that really has none."], "caution": "The crystal's structure or ground state is in some doubt; see the notes after the results.", "structure": {"cell": {"a": 5.242, "c": 5.329}, "sites": [["Sr", "1a", 0, 0, 0], ["Pt", "1d", "1/3", "2/3", 0.5], ["Ir", "1f", "2/3", "1/3", 0.5], ["O", "6l", 0.3734, 0.0083, 0.6988]], "relaxed_in": "r²SCAN", "starting_structure": "a calculated one from the Alexandria database"}, "values": {"infrared_active_lines": 13, "strongest_line_cm-1": 526, "its_intensity_km_per_mol": 3560, "total_intensity_km_per_mol": 7020, "highest_polar_longitudinal_frequency_cm-1": 672, "lines": [{"frequency_cm-1": 123, "symmetry": "E (⊥ c)", "relative_intensity": 4, "raman_active": true, "kinetic_energy": "Sr 84%"}, {"frequency_cm-1": 127, "symmetry": "A2 (∥ c)", "relative_intensity": 5, "raman_active": false, "kinetic_energy": "Sr 67%, O 23%"}, {"frequency_cm-1": 164, "symmetry": "A2 (∥ c)", "relative_intensity": 0, "raman_active": false, "kinetic_energy": "Ir 50%, Pt 40%"}, {"frequency_cm-1": 235, "symmetry": "E (⊥ c)", "relative_intensity": 0, "raman_active": true, "kinetic_energy": "O 57%, Pt 23%, Ir 20%"}, {"frequency_cm-1": 241, "symmetry": "A2 (∥ c)", "relative_intensity": 0, "raman_active": false, "kinetic_energy": "O 75%"}, {"frequency_cm-1": 267, "symmetry": "E (⊥ c)", "relative_intensity": 0, "raman_active": true, "kinetic_energy": "O 48%, Ir 29%, Pt 23%"}, {"frequency_cm-1": 307, "symmetry": "E (⊥ c)", "relative_intensity": 3, "raman_active": true, "kinetic_energy": "O 94%"}, {"frequency_cm-1": 338, "symmetry": "A1", "relative_intensity": null, "raman_active": true, "kinetic_energy": "O 100%"}, {"frequency_cm-1": 524, "symmetry": "A2 (∥ c)", "relative_intensity": 0, "raman_active": false, "kinetic_energy": "O 94%", "motion": "stretches Pt–O and Ir–O"}, {"frequency_cm-1": 526, "symmetry": "E (⊥ c)", "relative_intensity": 100, "raman_active": true, "kinetic_energy": "O 89%", "motion": "stretches Pt–O"}, {"frequency_cm-1": 564, "symmetry": "A2 (∥ c)", "relative_intensity": 26, "raman_active": false, "kinetic_energy": "O 84%", "motion": "stretches Ir–O"}, {"frequency_cm-1": 569, "symmetry": "E (⊥ c)", "relative_intensity": 0, "raman_active": true, "kinetic_energy": "O 98%", "motion": "stretches Ir–O"}, {"frequency_cm-1": 569, "symmetry": "E (⊥ c)", "relative_intensity": 3, "raman_active": true, "kinetic_energy": "O 99%", "motion": "stretches Pt–O"}, {"frequency_cm-1": 587, "symmetry": "A1", "relative_intensity": null, "raman_active": true, "kinetic_energy": "O 100%", "motion": "stretches Pt–O"}, {"frequency_cm-1": 599, "symmetry": "E (⊥ c)", "relative_intensity": 55, "raman_active": true, "kinetic_energy": "O 94%", "motion": "stretches Ir–O"}, {"frequency_cm-1": 687, "symmetry": "A1", "relative_intensity": null, "raman_active": true, "kinetic_energy": "O 100%", "motion": "stretches Ir–O"}]}, "ground_state": {"method": "r²SCAN", "program": "dft", "energy_above_hull_meV_per_atom": 0, "magnetic_order": "antiferromagnetic"}, "notes_on_the_results": {"notes": ["The Born charges, as means over directions and each element's atoms, are 2.90 for Sr, 3.44 for Pt, 5.01 for Ir and −1.89 for O. A line's dipole needn't follow from the mean Born charges, since their principal values run from 2.39 to 3.92 for Sr, from 1.43 to 4.44 for Pt, from 3.18 to 5.93 for Ir and from −3.46 to −0.63 for O.", "The remaining notes are on the crystal's structure and ground state.", "Without a U, the gap in r²SCAN of a compound with moments on an open d shell can be several times too narrow."]}, "run_times": {"this_property": ["r²SCAN finite-difference Γ-point phonons with their ground state (18 atoms, 196 k-points, spin-polarised): 12 min on 16 vCPUs (Intel Xeon).", "r²SCAN single point with Berry-phase polarisation, 10 runs (18 atoms, 196 k-points, spin-polarised): 21 to 71 s each on 16 vCPUs, summing to 7.3 min.", "HSE06 single point (18 atoms, 48 k-points, spin-polarised): 68 s on 16 vCPUs (Intel Xeon).", "HSE06 DFPT permittivity and Born charges with their ground state (18 atoms, 48 k-points, further k-points of its own for the field's response, spin-polarised): 5.5 min on 32 vCPUs (Intel Xeon).", "Together these used 8.5 vCPU-hours."]}}